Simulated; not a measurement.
{"formula": "RbK2CeI6", "space_group": "R3", "property": "band gap", "method": {"name": "HSE06, without phonons or spin–orbit coupling", "program": "dft", "known_error": "We have no test on such magnets, and in our tests on 44 magnetic insulators of 3d metals HSE06 missed the measured gap by 0.7 eV on average."}, "notes": ["The least direct gap is taken within one spin.", "Spin–orbit coupling, which is left out, may narrow this gap.", "In our tests on 207 iodides, it took 0.2 eV off the gap in the median, and up to 0.5.", "Coordinates of k are in the reciprocal axes of the conventional cell.", "The remaining notes are on the crystal's structure and ground state.", "r²SCAN+U can choose the wrong magnetic order, or give one to a crystal that really has none."], "caution": "The crystal's structure or ground state is in some doubt; see the notes after the results.", "structure": {"cell": {"a": 8.774, "c": 23.04}, "sites": [["Rb", "3a", 0, 0, 0], ["K", "3a", 0, 0, 0.1981], ["K", "3a", 0, 0, 0.7111], ["Ce", "3a", 0, 0, 0.5111], ["I", "9b", 0.0476, 0.3479, 0.1035], ["I", "9b", 0.0539, 0.6725, 0.2634]], "relaxed_in": "r²SCAN+U (U = 1 eV on Ce)", "starting_structure": "a calculated one from the Alexandria database"}, "values": {"band_gap_eV": 4.43, "gap_type": "between opposite spins", "valence_top_at": "Γ", "conduction_bottom_at": "zone-boundary point k = (0.5, 0, 0.5)", "least_direct_gap_eV": 4.45, "least_direct_gap_at": "zone-boundary point k = (0.5, 0, 0.5)", "band_gap_with_spin_orbit_eV": null, "sizes_of_the_largest_moments_within_atomic_spheres_μB": {"Ce": 1.01}}, "ground_state": {"method": "r²SCAN+U", "program": "dft", "energy_above_hull_meV_per_atom": 29, "band_gap_eV": 2.11, "band_gap_with_spin_orbit_eV": 2.04, "magnetic_order": "ferromagnetic", "kind_of_order_is_decided_in_this_method": false}, "notes_on_the_results": {"notes": ["The valence top is in the minority spin, and the conduction bottom in the other.", "HSE06 with spin–orbit coupling isn't set up here for magnets. The change that the coupling makes in r²SCAN+U would leave a gap of 4.36 eV, but what it does to this partly filled shell there needn't hold in HSE06.", "The remaining notes are on the crystal's structure and ground state.", "The magnetic order is undecided, since the lowest states are too close to rank with confidence. The spins lie 8.8 Å or more apart and hardly couple, so they would be paramagnetic at all but the lowest temperatures."]}, "run_times": {"this_property": ["HSE06 single point with band energies (10 atoms, 16 k-points, bands at 4 k-points, spin-polarised): 6.4 min on 16 vCPUs (Intel Xeon)."]}}